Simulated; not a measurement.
{"formula": "Ba2RhP", "space_group": "Amm2", "property": "Bader charges", "method": {"name": "r²SCAN+rVV10, with Bader's analysis of the density", "program": "our DFT code", "known_error": "In our tests on over 100 crystals, our DFT code's and VASP's mean charges of an element differed by 0.01 e in the median, and by about 0.3 e at most, in perchlorates, where our DFT code's match a calculation with all the electrons."}, "notes": ["A Bader charge is not an oxidation state: in a salt it's usually smaller, and in an alloy it also counts how the atoms share the space.", "Our own script averages the atoms' charges, and gives any maximum of the density on a bond between two like atoms of a non-metal or metalloid to those atoms.", "Electrons between the atoms, as in an electride, count as an atom's unless the density has a maximum there."], "values": {"mean_charges_e": {"Ba": 1.13, "Rh": -0.99, "P": -1.27}, "mean_basin_volumes_Å3": {"Ba": 28.6, "Rh": 28.1, "P": 27.9}}, "structure": {"cell": {"a": 4.528, "b": 4.793, "c": 10.424}, "sites": [["Ba", "2a", 0, 0, 0], ["Ba", "2b", 0.5, 0, 0.2962], ["Rh", "2a", 0, 0, 0.6822], ["P", "2b", 0.5, 0, 0.6063]], "relaxed_in": "r²SCAN+rVV10", "starting_structure": "a calculated one from the Alexandria database"}, "ground_state": {"method": "r²SCAN+rVV10", "program": "our DFT code", "energy_above_hull_meV_per_atom": 36, "magnetic_order": "none"}, "run_times": {"this_property": ["Our DFT code, r²SCAN+rVV10 single point with Bader charges (4 atoms, 2,000 k-points): 19 s on 16 vCPUs (Intel Xeon)."]}}